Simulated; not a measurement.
{"formula": "BaBiO(BO3)", "space_group": "Pnma", "property": "barrier to an ion's migration", "of": {"ion": "Ba", "charge": 2, "mechanism": "interstitial", "path": "the easiest"}, "method": {"name": "r²SCAN in a supercell, on paths from nudged elastic bands in the learned potential PET-OMat", "program": "The DFT code, with UPET 0.3.1 and ASE 3.30 for the paths", "known_error": "For insulators' own interstitials we have compared only four barriers with measurements, and plain r²SCAN was 0.2 to 0.4 eV too low for F in three fluorites, and 0.06 for Ag in AgBr."}, "notes": ["The barrier is the least energy, above the lowest form of one isolated interstitial, at which the hops that were found join into an endless path. The energy to make the interstitial, its binding to other defects, and zero-point motion are left out.", "The potential's own figures, the hops' lengths and the size corrections come from structures that the learned potential PET-OMat relaxed and DFT didn't. The potential was trained on PBE, and has no notion of charge.", "Each energy has its own size correction, for the strain between the defect and its periodic copies, which the potential finds in a cell of 224 atoms. By a sum over point charges, the charge's interaction with its copies makes the barrier too low by about 0.7 eV divided by the static permittivity, which wasn't calculated.", "The limiting hop is that of DFT's path, and needn't be the one that sets the potential's own barrier.", "Within one search, any second potential only recalculates the energies, with no atom moved, and its figures aren't given here.", "The search follows a limited number of forms and hops, and can miss a lower path.", "Fixed settings of the search for hops, unless a run says otherwise: BFGS relaxes the defect's forms to 0.015 eV/Å or for 150 steps, whichever comes first. Each hop is first relaxed halfway along, in up to 5 of the roomiest ways past the atoms in between. Only hops that may bear on a barrier, and a few more, get a band, by one of those ways. Another way gets one only if its middle lies below that band's top, so a lower way can be missed. A band starts with 5 to 9 images between its ends, and has springs of 1 eV/Å² and the improved tangent. FIRE moves it to 0.3 eV/Å or for 25 steps, and then, with its top image climbing and looser limits for the others, to 0.04 eV/Å or for 80 steps. A band that passes a resting place is split there. A top image that hasn't settled is then moved on its own, by BFGS. A hop is given up if its ends relax to other places, if over 0.12 eV/Å is left on its top image, or if an atom jumps over 2.2 Å between images. In a larger cell BFGS relaxes each form and saddle to 0.01 eV/Å or for 110 steps, with a saddle kept from moving along its unstable mode, or along its band if none is found. It counts as lost there if its fastest atom's distance to one of its 4 nearest neighbours changes by over 0.3 Å. Any band still running 120 minutes into the search is stopped, and so is any relaxation at 180 minutes.", "Fixed settings of the denser bands in PET-OMat: up to 12 hops that still have no saddle, and may decide the easiest path or the barrier that was asked for, get such bands from two starts, and keep the lower. Those have 7 to 35 images between their ends, whatever number the run has set, and springs of 5 eV/Å². FIRE moves them whole for up to 250 steps, and only then do their top images climb, by BFGS. They are given up 220 minutes into the search, and in this potential the search's other two limits on time are 180 minutes longer than usual.", "Fixed settings of DFT's correction of a hop: it takes up to 10 quasi-Newton steps, which start from the potential's force constants and move no atom over 0.2 Å. They end once the next is predicted to change the energy by under 0.02 eV, or 0.06 after the last that is allowed, and that change is added. A saddle whose first forces reach 0.15 eV/Å (rms) is also tested by a step off it, if any step is left.", "The values leave out spin–orbit coupling.", "The remaining notes are on the crystal's structure and ground state.", "With spin–orbit coupling a gap in r²SCAN is usually too narrow, so it needn't be nearer the real one than the gap without."], "caution": "Some of these results are doubtful; see the notes after them.", "values": {"barrier_eV": 0.17, "path_crosses_the_crystal": "along b", "hops_calculated_in_DFT": [{"between": "form C and form B", "length_Å": 1.52, "saddle_above_the_lowest_form_eV": 0.09}, {"between": "form C and form A", "length_Å": 1.11, "saddle_above_the_lowest_form_eV": 0.12}, {"between": "form A and form A", "length_Å": 1.21, "direction": "along b", "saddle_above_the_lowest_form_eV": 0.17}, {"between": "form C and form A", "length_Å": 1.79, "saddle_above_the_lowest_form_eV": 0.18}, {"between": "form B and form B", "atoms_move_by_Å": [2.12, 1.53, 1.52], "saddle_above_the_lowest_form_eV": 0.18}], "energy_above_the_lowest_form_eV": {"form C": 0.0, "form B": 0.09, "form A": 0.12}, "neighbours_of_the_moving_ion": {"at_the_limiting_saddle": "3 O at 2.33 to 2.56 Å and 2 B at 2.77 to 3.22 Å", "nearest_other_atom_there": "Bi at 2.93 Å", "nearest_O_there_had_they_not_moved": "2.13 to 2.28 Å"}, "size_correction_in_the_barrier_eV": 0.02, "by_the_learned_potential_alone": {"barrier_eV": 0.21, "energies_along_the_limiting_hop_without_size_correction_eV": [0.0, 0.11, 0.19, 0.23, 0.2, 0.13, 0.01], "limiting_hop_bows_by_Å": 0.5}}, "structure": {"cell": {"a": 8.648, "b": 5.15, "c": 9.715}, "sites": [["Ba", "4c", 0.0069, 0.25, 0.184], ["Bi", "4c", 0.1936, 0.25, 0.562], ["B", "4c", 0.2987, 0.25, 0.9429], ["O", "4c", 0.311, 0.25, 0.0853], ["O", "4c", 0.4241, 0.25, 0.5839], ["O", "8d", 0.2066, 0.5141, 0.3771]], "relaxed_in": "r²SCAN", "starting_structure": "a calculated one from the Materials Project"}, "ground_state": {"method": "r²SCAN", "program": "dft", "energy_above_hull_meV_per_atom": 0, "magnetic_order": "none"}, "notes_on_the_results": {"notes": ["The supercell has 56 atoms and repeats every 10.1 Å, with the crystal's lattice held. The interstitial is made by adding Ba²⁺, against a uniform background charge, so no polaron goes with it. PET-MAD was tried first, but didn't reach the saddle of a hop that might decide the barrier.", "As the potential relaxes it, without DFT, the interstitial can rest in several forms. Form A is at (0.16, 0.13, 0.82), with 4 O at 2.41 to 2.72 Å and 1 B at 2.65 Å (1 atom of O has moved 1.2 Å). Form B, which is 0.07 eV higher, is a pair of Ba atoms 3.03 Å apart, in place of one on a site of Ba. Form C, which is 0.03 eV higher, is at (0.03, 0.09, 0.81), with 3 O at 2.33 to 2.70 Å, 3 more O at 2.73 to 3.05 Å, 2 B at 2.94 to 3.20 Å, 2 Bi at 3.18 to 3.64 Å and 2 Ba at 3.04 to 3.51 Å. Form D, which is 1.11 eV higher, is at (0.00, 0.00, 0.50), with 6 O at 2.55 to 2.75 Å and 2 B at 2.74 Å (2 atoms of Bi have moved up to 1.3 Å). Form E, which is 0.89 eV higher, is at (0.08, 0.25, 0.46), with 5 O at 2.53 to 2.73 Å, 3 B at 2.74 to 2.89 Å and 1 Bi at 3.00 Å (1 atom of Bi has moved 1.6 Å). Form F is 1.81 eV higher.", "The potential's figures are counted from its own lowest form, which it puts 0.03 eV below the one that is lowest in r²SCAN.", "On the potential's interstitial and saddle, r²SCAN found forces of 0.21 eV/Å (rms). Relaxing them in r²SCAN moved atoms by up to 0.09 Å. That took 1 step for the interstitial and 1 step for the saddle.", "Of 43 candidate hops, the potential has a finished band for 25. The search dropped 10 of the 43 beforehand, for lying over about 5 eV halfway or for sliding to another resting place. With no correction for the cell's size, it has the limiting hop's top at 0.23 eV. The lowest hops that this calculation left to the potential are one from form C to form C, of 1.62 Å along b, with its top at 0.27 eV; one from form E to form D, of 1.50 Å, at 0.61 eV; one from form C to form D, in which 2 atoms move together, by 3.34 and 1.80 Å, at 0.78 eV. Those with no finished band include one from form D to form F, of 3.85 Å, whose roughly relaxed middle lies at 0.30 eV (though its saddle is probably over 0.44).", "No barrier is given for all three directions, since in the learned potential PET-MAD the atoms round the interstitial rearrange too far for it to be followed from site to site, which can be a sign that the crystal itself is unstable.", "The remaining notes are on the crystal's structure and ground state.", "Without spin–orbit coupling, a wide gap in r²SCAN of an oxide of Bi is typically within about 10% of the measured edge of absorption."]}, "run_times": {"this_property": ["The learned potential PET-MAD, relaxations and nudged elastic bands for an interstitial's hops, then single points of the smaller cell in PET-OMat (57 atoms, at least 15 paths, minima and saddles relaxed again with 225 atoms): 3.5 h on 16 vCPUs (AMD EPYC).", "The learned potential PET-OMat, relaxations and nudged elastic bands for an interstitial's hops, then single points of the smaller cell in PET-MAD (57 atoms, at least 25 paths, minima and saddles relaxed again with 225 atoms): 3.8 h on 16 vCPUs (AMD EPYC).", "The learned potential PET-OMat, finite-difference Hessian to precondition DFT's steps, 8 runs (57 atoms): 26 to 35 s each on 4 vCPUs, summing to 4.2 min.", "r²SCAN single point, 21 runs (57 atoms, 1 k-point, charged cell): 15 to 19 s each on 4 vCPUs (AMD EPYC), summing to 5.5 min.", "Together these used 117 vCPU-hours."]}}